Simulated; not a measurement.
{"material": "amorphous Tm₀.₉Hf₀.₁O₁.₅₅ on 4H-SiC", "family": "amorphous insulators on GaN and silicon carbide", "design": {"channel": "4H-SiC", "host": "Tm", "guest": "Hf", "share": 0.1, "nitrogen": 0}, "what": "one cell of amorphous Tm₀.₉Hf₀.₁O₁.₅₅", "formula": "Hf4Tm36O62", "method": "Quenched from the melt with the learned potential PET-MAD, which also gave the vibrations, and relaxed with its cell in r²SCAN (our DFT code). The gap with vibrations is from one snapshot, so its difference from the gap at rest is noisy. A gap is at Γ. It passes over one filled level for every 20 anions, and up to as many empty ones that are spread over fewer than ten atoms. The optical permittivity is from r²SCAN in VASP.", "check_against_measurements": {"summary": "Barriers for holes were compared with 18 photoemission values from three groups, mostly of simple oxides on GaN. A change of insulator within one group's values was 0.63 eV off, against 1.03 eV for predicting no change, but among the metal oxides alone it was hardly better than predicting no change. Barriers for electrons failed the same check (1.6 eV off, no better than no change), and oxynitrides, the interface's own dipole and the other properties are unchecked.", "properties": {"barrier for holes": {"bar": "missed, with an error in a change of 0.63 eV, where 0.5 was allowed and predicting no change gives 1.03", "least_change_taken_as_resolved": "0.65 eV"}}, "failed": {"barrier for electrons": "an error in a change of 1.63 eV, against a bar of 0.50 and 1.60 for predicting no change"}}, "known_limit": "Against 12 measured cases on GaN and SiC, ten of this method's conduction edges were within about 0.8 eV, as often high as low. MgO's was about 3 eV too low, and that of an oxide of Al and Ti 1.5 eV too high. So a change in the barrier for electrons between insulators was no better than predicting none. Where our DFT code holds a lanthanide's 4f shell in the core, it uses pslibrary's PAW files with an added f projector. That projector was set by agreement with VASP, so a repeat in VASP isn't wholly independent.", "caveats": ["The learned potential treated Tm as Lu. DFT has Tm with its 4f shell in the core, so the edges leave out any 4f levels.", "By our own rule, a cell is partly crystallised if its cations' strongest Bragg peak is over half a perfect crystal's. Glassy ones have 0.15 to 0.4 of it, and some lie between.", "The hybrid's gaps of these glasses can miss those of real films by about 2 eV either way. Silica's is 9.9 eV against a measured 8.9 (Afanas'ev and Stesmans, 2000), and MgO's barriers on GaN are 2.3 eV for holes and 0.1 for electrons, against a measured 1.2 and 2.8 (Supardan and colleagues, 2019)."], "quench_ps": 13.8, "partly_crystallised": true, "density_g_cm3": 8.91, "optical_permittivity_zz": 3.741, "gap_ev": {"r2scan": 4.048, "hse06": 5.052, "dielectric_dependent_pbe0": 5.943, "dielectric_dependent_pbe0_with_vibrations": 5.583}, "cations": {"Hf": {"anions_around": 5.25, "median_bond_angstrom": 2.031}, "Tm": {"anions_around": 6.139, "median_bond_angstrom": 2.241}}, "largest_force_left_ev_angstrom": 0.026, "structure_from_learned_potential": {"lattice_angstrom": [[11.25, 0.0, 0.0], [0.0, 11.25, 0.0], [0.0, 0.0, 11.25]], "sites_fractional": [["O", 0.3451, 0.1234, 0.6424], ["Tm", 0.005, 0.0017, 0.7343], ["Tm", 0.59, 0.0291, 0.3807], ["Tm", 0.0887, 0.6562, 0.8054], ["O", 0.062, 0.7385, 0.46], ["O", 0.603, 0.3767, 0.5506], ["O", 0.4272, 0.5764, 0.9869], ["Tm", 0.47, 0.2407, 0.2248], ["Tm", 0.9947, 0.3668, 0.2709], ["Tm", 0.3545, 0.429, 0.8847], ["O", 0.4205, 0.1064, 0.3763], ["O", 0.848, 0.6932, 0.0054], ["Tm", 0.6611, 0.4687, 0.7286], ["Tm", 0.4851, 0.254, 0.6388], ["O", 0.3541, 0.6398, 0.207], ["O", 0.8777, 0.9608, 0.0629], ["O", 0.0831, 0.5287, 0.2456], ["O", 0.1216, 0.7994, 0.942], ["Tm", 0.2062, 0.203, 0.7877], ["O", 0.4863, 0.3685, 0.0589], ["Tm", 0.7685, 0.7658, 0.8326], ["Hf", 0.6182, 0.7374, 0.5529], ["O", 0.8551, 0.4644, 0.381], ["O", 0.1783, 0.0155, 0.4526], ["O", 0.654, 0.8913, 0.9741], ["Tm", 0.9124, 0.8494, 0.39], ["O", 0.3929, 0.0304, 0.8633], ["Tm", 0.9197, 0.5954, 0.5683], ["O", 0.9051, 0.9762, 0.5444], ["Tm", 0.2648, 0.6813, 0.0288], ["O", 0.5232, 0.1345, 0.0758], ["O", 0.4677, 0.9316, 0.2163], ["Tm", 0.598, 0.2549, 0.9499], ["O", 0.7442, 0.9436, 0.2865], ["O", 0.1216, 0.0524, 0.8806], ["O", 0.7839, 0.7148, 0.4866], ["O", 0.6259, 0.1115, 0.8054], ["Tm", 0.4823, 0.9882, 0.7032], ["O", 0.8722, 0.1626, 0.8001], ["O", 0.6457, 0.6168, 0.8556], ["O", 0.1179, 0.747, 0.1699], ["Tm", 0.4574, 0.6962, 0.8073], ["Tm", 0.76, 0.0748, 0.657], ["O", 0.5378, 0.8606, 0.463], ["Tm", 0.2142, 0.8489, 0.5442], ["O", 0.2827, 0.5661, 0.4811], ["Hf", 0.995, 0.6156, 0.1129], ["O", 0.2697, 0.1944, 0.2422], ["O", 0.7691, 0.1899, 0.0424], ["Hf", 0.2058, 0.4316, 0.5655], ["O", 0.365, 0.3366, 0.5132], ["O", 0.8959, 0.2209, 0.3374], ["Tm", 0.2927, 0.9904, 0.2816], ["O", 0.8437, 0.2106, 0.5611], ["O", 0.9048, 0.678, 0.7363], ["O", 0.669, 0.4824, 0.1737], ["O", 0.5144, 0.3569, 0.7981], ["O", 0.8729, 0.7154, 0.2405], ["O", 0.2752, 0.3692, 0.7169], ["Tm", 0.7397, 0.5965, 0.309], ["O", 0.9919, 0.9895, 0.2835], ["O", 0.9019, 0.4592, 0.0968], ["O", 0.8237, 0.4497, 0.6375], ["O", 0.0695, 0.5085, 0.6478], ["O", 0.6065, 0.6978, 0.1709], ["Tm", 0.1921, 0.6584, 0.33], ["Tm", 0.7388, 0.5342, 0.0083], ["Tm", 0.7475, 0.825, 0.1299], ["Tm", 0.2729, 0.1802, 0.4661], ["O", 0.3588, 0.8422, 0.6865], ["O", 0.2283, 0.9897, 0.1033], ["Tm", 0.479, 0.9619, 0.0226], ["Tm", 0.4716, 0.7659, 0.2992], ["O", 0.6136, 0.827, 0.7111], ["Tm", 0.1884, 0.1753, 0.0755], ["O", 0.6499, 0.1981, 0.3114], ["Tm", 0.4665, 0.4902, 0.4689], ["O", 0.5321, 0.6018, 0.6375], ["O", 0.2789, 0.273, 0.9502], ["Tm", 0.9485, 0.3099, 0.6912], ["Tm", 0.8382, 0.1005, 0.2052], ["O", 0.7481, 0.388, 0.8927], ["Tm", 0.9994, 0.1177, 0.46], ["O", 0.8356, 0.9349, 0.783], ["O", 0.1182, 0.3172, 0.4518], ["O", 0.5946, 0.0949, 0.5667], ["O", 0.0512, 0.3162, 0.8469], ["O", 0.0145, 0.2323, 0.1228], ["O", 0.116, 0.85, 0.7071], ["Tm", 0.749, 0.3108, 0.436], ["O", 0.1036, 0.5723, 0.9815], ["O", 0.458, 0.4219, 0.2931], ["O", 0.5739, 0.6316, 0.4016], ["Tm", 0.2491, 0.9061, 0.8452], ["Tm", 0.0598, 0.9082, 0.0895], ["Hf", 0.4938, 0.5233, 0.1502], ["O", 0.3813, 0.8087, 0.9491], ["O", 0.2979, 0.8163, 0.371], ["Tm", 0.9142, 0.302, 0.9732], ["O", 0.2808, 0.6156, 0.8165], ["O", 0.0771, 0.1619, 0.6399], ["Tm", 0.7691, 0.0409, 0.925]]}, "structure_after_r2scan": {"lattice_angstrom": [[11.212, 0.509, 0.015], [0.509, 11.651, -0.263], [0.015, -0.263, 11.138]], "sites_fractional": [["O", 0.3477, 0.1365, 0.6506], ["Tm", 0.9997, 0.0034, 0.7456], ["Tm", 0.5879, 0.0162, 0.3806], ["Tm", 0.0893, 0.6773, 0.7946], ["O", 0.0814, 0.7636, 0.4506], ["O", 0.6066, 0.3678, 0.5612], ["O", 0.4289, 0.5557, 0.9892], ["Tm", 0.4722, 0.2228, 0.2193], ["Tm", 0.0113, 0.369, 0.291], ["Tm", 0.329, 0.4314, 0.8839], ["O", 0.4192, 0.1103, 0.3789], ["O", 0.853, 0.6963, 0.9994], ["Tm", 0.6511, 0.4698, 0.7344], ["Tm", 0.4987, 0.2474, 0.6454], ["O", 0.3614, 0.6321, 0.2075], ["O", 0.8742, 0.9679, 0.0683], ["O", 0.0858, 0.5287, 0.25], ["O", 0.1239, 0.8068, 0.9433], ["Tm", 0.1957, 0.2094, 0.781], ["O", 0.4621, 0.3424, 0.0654], ["Tm", 0.7612, 0.7746, 0.8277], ["Hf", 0.6172, 0.7302, 0.5416], ["O", 0.8526, 0.4588, 0.3895], ["O", 0.1887, 0.0295, 0.4507], ["O", 0.6608, 0.8907, 0.9711], ["Tm", 0.9129, 0.8436, 0.3951], ["O", 0.3908, 0.0215, 0.8718], ["Tm", 0.9065, 0.5778, 0.5739], ["O", 0.9116, 0.9714, 0.5505], ["Tm", 0.2703, 0.683, 0.0249], ["O", 0.5623, 0.1186, 0.0633], ["O", 0.4756, 0.9309, 0.2167], ["Tm", 0.5993, 0.2672, 0.9485], ["O", 0.7525, 0.9421, 0.2933], ["O", 0.1264, 0.0642, 0.8772], ["O", 0.7854, 0.7066, 0.4786], ["O", 0.6108, 0.1268, 0.7978], ["Tm", 0.4778, 0.9894, 0.7048], ["O", 0.8539, 0.1519, 0.8015], ["O", 0.6408, 0.6308, 0.8476], ["O", 0.1205, 0.7371, 0.1657], ["Tm", 0.4523, 0.699, 0.7945], ["Tm", 0.7553, 0.0624, 0.6551], ["O", 0.5419, 0.8513, 0.4476], ["Tm", 0.2175, 0.8601, 0.5364], ["O", 0.2917, 0.5647, 0.4756], ["Hf", 0.0017, 0.6115, 0.1101], ["O", 0.2856, 0.1817, 0.2171], ["O", 0.7773, 0.2011, 0.0502], ["Hf", 0.2098, 0.4458, 0.5628], ["O", 0.3721, 0.3404, 0.5263], ["O", 0.9074, 0.2215, 0.3371], ["Tm", 0.2962, 0.9958, 0.2794], ["O", 0.8257, 0.1968, 0.559], ["O", 0.9017, 0.6818, 0.7324], ["O", 0.6536, 0.4796, 0.1628], ["O", 0.5041, 0.3662, 0.7998], ["O", 0.8829, 0.7147, 0.2415], ["O", 0.241, 0.3761, 0.7203], ["Tm", 0.7523, 0.5913, 0.2933], ["O", 0.9883, 0.9808, 0.2935], ["O", 0.8865, 0.4843, 0.1085], ["O", 0.8226, 0.445, 0.6493], ["O", 0.0835, 0.5574, 0.6288], ["O", 0.6385, 0.7037, 0.1627], ["Tm", 0.199, 0.6594, 0.3278], ["Tm", 0.7203, 0.5647, 0.011], ["Tm", 0.7615, 0.8287, 0.1305], ["Tm", 0.2758, 0.1888, 0.48], ["O", 0.3624, 0.8479, 0.6857], ["O", 0.2187, 0.9832, 0.1028], ["Tm", 0.4847, 0.9578, 0.0234], ["Tm", 0.4802, 0.7588, 0.2832], ["O", 0.6168, 0.8286, 0.6969], ["Tm", 0.1872, 0.1699, 0.0578], ["O", 0.658, 0.181, 0.3166], ["Tm", 0.4729, 0.4849, 0.471], ["O", 0.537, 0.6035, 0.6279], ["O", 0.2709, 0.2736, 0.9406], ["Tm", 0.9196, 0.2861, 0.7056], ["Tm", 0.8233, 0.1025, 0.2164], ["O", 0.7337, 0.3994, 0.9023], ["Tm", 0.9954, 0.1017, 0.4601], ["O", 0.8315, 0.9357, 0.79], ["O", 0.1263, 0.3337, 0.4543], ["O", 0.5886, 0.0755, 0.5668], ["O", 0.0272, 0.31, 0.8543], ["O", 0.0298, 0.2593, 0.1289], ["O", 0.1211, 0.8544, 0.7087], ["Tm", 0.7492, 0.3069, 0.4327], ["O", 0.1199, 0.5736, 0.9742], ["O", 0.4657, 0.3971, 0.3], ["O", 0.5769, 0.6191, 0.389], ["Tm", 0.2482, 0.9084, 0.8555], ["Tm", 0.0577, 0.9032, 0.1072], ["Hf", 0.4795, 0.4907, 0.1537], ["O", 0.3887, 0.8035, 0.9549], ["O", 0.3037, 0.8192, 0.3606], ["Tm", 0.903, 0.3186, 0.9971], ["O", 0.2862, 0.6245, 0.8106], ["O", 0.0627, 0.1547, 0.6417], ["Tm", 0.7541, 0.0471, 0.9364]]}, "run_times": ["r²SCAN and HSE06 on the channel's crystal in our DFT code (8 atoms): 8 s on 16 vCPUs (Intel Xeon).", "melt, quench and vibrations of the glass with PET-MAD, 6 runs (102 atoms): 2,178 to 2,396 s each on 4 vCPUs (AMD EPYC).", "r²SCAN relaxation of the glass in our DFT code, 6 runs (102 atoms): 205 to 801 s each on 16 vCPUs (Intel Xeon).", "levels of the glass in our DFT code, once with HSE06 and twice with dielectric-dependent PBE0, 6 runs (102 atoms): 375 to 832 s each on 16 vCPUs (Intel Xeon).", "melt and quench of the insulator on the channel with PET-MAD, 10 runs (272 atoms): 679 to 2,833 s each on 16 vCPUs (AMD EPYC, Intel Xeon).", "r²SCAN relaxation of the stack in our DFT code, 10 runs (368 atoms): 274 to 863 s each on 16 vCPUs (Intel Xeon)."]}